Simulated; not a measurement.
{"formula": "C8H13NO3S", "space_group": "P2_1", "property": "effective masses", "method": {"name": "r²SCAN+rVV10 without spin–orbit coupling or phonons, as the bare bands' conductivity masses, averaged over each edge's carriers at 300 K", "program": "The DFT code and BoltzTraP2 26.3.1"}, "notes": ["A carrier's mass is the harmonic mean over directions.", "The distance to the next band is the least at one k-point, among the states within 0.1 eV of the edge.", "Values are capped at 50 mₑ. A heavier mass is only rough, and the interpolation's noise can make it far too light.", "Coordinates of k are in the reciprocal axes of the conventional cell.", "The remaining notes are on the crystal's structure and ground state.", "In a crystal of molecules, the gap in r²SCAN+rVV10 was typically 35 to 45% narrower than by G₀W₀ in our tests."], "structure": {"cell": {"a": 5.041, "b": 17.544, "c": 5.69, "beta": 107.53}, "sites": [["C", "2a", 0.0595, 0, 0.157], ["C", "2a", 0.1032, 0.0101, 0.8998], ["C", "2a", 0.135, 0.4567, 0.2315], ["C", "2a", 0.1394, 0.6243, 0.2789], ["C", "2a", 0.2116, 0.7991, 0.6301], ["C", "2a", 0.3448, 0.7377, 0.5152], ["C", "2a", 0.4418, 0.193, 0.2867], ["C", "2a", 0.4586, 0.7726, 0.3217], ["H", "2a", 0.0536, 0.5471, 0.7939], ["H", "2a", 0.057, 0.8305, 0.4879], ["H", "2a", 0.1116, 0.7742, 0.7575], ["H", "2a", 0.2452, 0.9854, 0.3065], ["H", "2a", 0.2729, 0.1024, 0.7551], ["H", "2a", 0.2987, 0.9824, 0.9017], ["H", "2a", 0.2886, 0.7979, 0.1758], ["H", "2a", 0.2912, 0.2326, 0.1704], ["H", "2a", 0.3299, 0.152, 0.365], ["H", "2a", 0.3712, 0.839, 0.7315], ["H", "2a", 0.3992, 0.3185, 0.5936], ["H", "2a", 0.4312, 0.2315, 0.7573], ["H", "2a", 0.4562, 0.6631, 0.8308], ["O", "2a", 0.1054, 0.6874, 0.3969], ["O", "2a", 0.2552, 0.4449, 0.4444], ["O", "2a", 0.3536, 0.603, 0.2387], ["N", "2a", 0.1008, 0.084, 0.7958], ["S", "2a", 0.1759, 0.4191, 0.9521]], "relaxed_in": "r²SCAN+rVV10", "starting_structure": "a measured one from the Crystallography Open Database"}, "values": {"electron_mass_mₑ": 3.5, "electron_masses_by_direction_mₑ": {"at 6° from [101]": 1.9, "at 13° from [10−1]": 3.0, "along b": "over 50"}, "electron_density_of_states_mass_mₑ": 4.3, "effective_density_of_conduction_states_at_300_K_per_cm3": 2.2e+20, "conduction_bottom_at": "zone-boundary point k = (0.5, 0, 0)", "distance_to_the_next_conduction_band_eV": 0.0, "hole_mass_mₑ": 5.0, "hole_masses_by_direction_mₑ": {"along c": 2.2, "along b": 7.2, "normal to the bc plane": "over 50"}, "hole_density_of_states_mass_mₑ": 7.6, "effective_density_of_valence_states_at_300_K_per_cm3": 5.2e+20, "valence_top_at": "near k = (0.21, 0, 0.03)", "distance_to_the_next_valence_band_eV": 0.0}, "ground_state": {"method": "r²SCAN+rVV10", "program": "dft", "energy_above_hull_meV_per_atom": 159, "magnetic_order": "none"}, "notes_on_the_results": {"notes": ["Electrons, whose edge lies at the zone-boundary point k = (0.5, 0, 0): 1.94 mₑ at 6° from [101], 2.96 at 13° from [10−1] and 71 along b, with a harmonic mean of 3.46. Their density-of-states mass, with all bands and valleys, is 4.28 mₑ. At the edge's own wavevector, the next band lies 0.01 eV higher. Among the states within 0.1 eV of the edge, that vertical distance falls to zero.", "Holes, whose edge lies at a point near k = (0.21, 0, 0.03): 2.25 mₑ along c, 7.16 along b and 51 normal to the bc plane, with a harmonic mean of 4.98. Their density-of-states mass, with all bands and valleys, is 7.57 mₑ. At the edge's own wavevector, the next band lies 0.07 eV lower. Among the states within 0.1 eV of the edge, that vertical distance falls to zero.", "The remaining notes are on the crystal's structure and ground state.", "Its volume ends 6% smaller than in the measured structure from which it began. The calculation leaves out thermal and zero-point expansion."], "on_the_method": {"known_error": "We have no test on crystals of molecules or on bands as narrow as its electrons' and holes', whose masses depend strongly on the functional, and whose real carriers often hop as small polarons."}}, "run_times": {"this_property": ["r²SCAN+rVV10 single point with band energies, 5 runs (52 atoms, 24 k-points): from 17 s (bands at 44 k-points) to 93 s (bands at 320 k-points) on 16 vCPUs (Intel Xeon), summing to 4.4 min.", "BoltzTraP2, band interpolation and Boltzmann transport (52 atoms, 6 bands, 237 irreducible k-points): 3 s on 4 vCPUs (Intel Xeon).", "Together these used 71 vCPU-minutes."]}}